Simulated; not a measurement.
{"formula": "Sr2IrCu", "space_group": "R3m", "property": "Bader charges", "method": {"name": "r²SCAN+rVV10, with Bader's analysis of the density", "program": "our DFT code", "known_error": "In our tests on over 100 crystals, our DFT code's and VASP's mean charges of an element differed by 0.01 e in the median, and by about 0.3 e at most, in perchlorates, where our DFT code's match a calculation with all the electrons."}, "notes": ["A Bader charge is not an oxidation state: in a salt it's usually smaller, and in an alloy it also counts how the atoms share the space.", "Our own script averages the atoms' charges, and gives any maximum of the density on a bond between two like atoms of a non-metal or metalloid to those atoms.", "Electrons between the atoms, as in an electride, count as an atom's unless the density has a maximum there.", "The values leave out spin–orbit coupling."], "structure": {"cell": {"a": 4.248, "c": 23.401}, "sites": [["Sr", "3a", 0, 0, 0], ["Sr", "3a", 0, 0, 0.1667], ["Ir", "3a", 0, 0, 0.4166], ["Cu", "3a", 0, 0, 0.7501]], "relaxed_in": "r²SCAN+rVV10", "starting_structure": "a calculated one from the Alexandria database"}, "values": {"mean_charges_e": {"Sr": 0.97, "Ir": -1.56, "Cu": -0.37}, "mean_basin_volumes_Å3": {"Sr": 34.4, "Ir": 33.7, "Cu": 19.5}}, "ground_state": {"method": "r²SCAN+rVV10", "program": "our DFT code", "energy_above_hull_meV_per_atom": 18, "magnetic_order": "none"}, "notes_on_the_results": {"notes": ["The remaining notes are on the crystal's structure and ground state.", "Spin–orbit coupling takes the ground state's density of states at the Fermi level from 0.51 to 0.37 per eV per atom."]}, "run_times": {"this_property": ["Our DFT code, r²SCAN+rVV10 single point with Bader charges (4 atoms, 2,048 k-points): 38 s on 4 vCPUs (AMD EPYC)."]}}